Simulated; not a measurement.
{"formula": "Ta3N5", "space_group": "Cmcm", "property": "doping limits", "method": {"name": "r²SCAN supercells of the charged native defects, at one k-point, corrected for their size, and set against HSE06's band edges, with the energies of some that come near setting a limit from a larger supercell of 160 atoms", "program": "VASP 6.6.1, with our DFT code for the band edges and the permittivity, and pydefect 0.10.1 for the correction", "known_error": "Where two crystals' limits differed by 0.75 eV or more, the one with the lower value had reached the higher measured carrier density in 26 of 26 p-type pairs, mostly against three oxides, and 36 of 47 n-type ones, and in wide gaps the limits can be too hopeful by 0.7 eV or more."}, "notes": ["The limits are from vacancies of Ta and N; interstitial Ta and N; the antisites N on Ta and Ta on N. Net charges are in brackets, with any spin. With its electrons paired, each is taken at its usual charges, or, if it has none, at growing charges of both signs, up to one that is too great for it, and beyond 4 only as far as its ions' full charges lead. Unpaired electrons are tried where one of those states has a level for them. A listed state needn't be the defect's stable one anywhere in the gap, and at a high charge may include carriers that the host traps beside it. The supercell has 80 atoms, and its images lie 10.3 Å apart. There, at one mean-value k-point, away from Γ, VASP relaxed 128 defect structures with PBEsol, and then, with r²SCAN, each defect's best at each charge that it held. A relaxation stops, often at its first step in the second functional, once it is predicted to gain under 4 meV more in the first or 8 meV in the second, and that gain is counted. One that runs out of steps may have up to 50 meV left. The size correction (after Kumagai and Oba) uses a static permittivity of 33 to 56 by axis.", "A limit is the Fermi level at which the first of these native defects costs nothing, and says nothing of whether a dopant dissolves or is shallow.", "The remaining notes are on the crystal's structure and ground state.", "The gap in r²SCAN is typically 20 to 30% too narrow, by our tests."], "structure": {"cell": {"a": 3.873, "b": 10.26, "c": 10.296}, "sites": [["Ta", "4c", 0, 0.1968, 0.25], ["Ta", "8f", 0, 0.1334, 0.56], ["N", "4c", 0, 0.7631, 0.25], ["N", "8f", 0, 0.047, 0.1188], ["N", "8f", 0, 0.3079, 0.0741]], "relaxed_in": "r²SCAN", "starting_structure": "a measured one from the Crystallography Open Database"}, "values": {"host_band_gap_eV": 2.24, "p_type_limit_above_valence_band_eV": 1.38, "n_type_limit_below_conduction_band_eV": -0.6, "growth_for_these_limits": "the one that needs the least gas"}, "ground_state": {"method": "r²SCAN", "program": "our DFT code", "energy_above_hull_meV_per_atom": 0, "magnetic_order": "none"}, "notes_on_the_results": {"notes": ["Aligned by the mean electrostatic potential, HSE06's valence-band top lies 0.43 eV below r²SCAN's, and its conduction-band bottom 0.22 eV above r²SCAN's, whose gap is 1.58 eV with the supercell's settings. These values leave out spin–orbit coupling, which hardly changes the ground state's gap. The chemical potentials are bounded by the crystal's competing phases, calculated in our DFT code with r²SCAN at 0 K, and by N₂ at 1000 K and 1 bar, with free energies from CODATA and the NIST-JANAF tables. Any lower form of its own formula is ignored.", "With r²SCAN, VASP also relaxed the defects that come within 0.2 eV of setting a limit in a larger supercell, of 160 atoms whose images lie 12.9 Å apart, and corrected them likewise. That changed their energies by −0.17 eV for interstitial Ta (5+), −0.21 eV for interstitial Ta (4+, spin 1/2), −0.12 eV for Ta on N (6+) and +0.20 eV for the Ta vacancy (5−). The results include those changes, while the structures and the other defects' energies are the first cell's. The first cell alone gave a p-type limit of 1.35 eV and an n-type limit of −0.56 eV. In our tests, doubling the cell once more moved such defects' pinning levels by 0.03 eV on average, either way, and by 0.16 at most.", "p-type limit: 1.38 eV, counted from the valence-band top into the gap. With the Fermi level there, interstitial Ta (5+) costs nothing. This is with chemical potentials, counted from the elements at 0 K, of −1.70 eV for Ta and −1.02 eV for N, in equilibrium with solid TaN from the Materials Project. By these energies the crystal can't form from N₂ at 1000 K and 1 bar (−1.03 eV for N), so the growth that needs the least of that gas is taken, whether or not it is the best. For p-type doping it is usually the worst.", "In that growth, with the Fermi level at the valence-band top, the formation energies, in the order in which the donors would pin it, are −6.91 eV for interstitial Ta (5+), −5.35 eV for interstitial Ta (4+, spin 1/2), −7.01 eV for Ta on N (6+), −7.85 eV for Ta on N (7+, spin 1/2), −5.54 eV for Ta on N (5+, spin 1/2), −8.70 eV for Ta on N (8+), −3.21 eV for the N vacancy (3+), −4.04 eV for Ta on N (4+), −1.60 eV for the N vacancy (2+, spin 1/2), −1.98 eV for Ta on N (3+, spin 1/2), −0.19 eV for the N vacancy (+), −0.22 eV for Ta on N (2+), 1.20 eV for interstitial N (3+), 2.30 eV for interstitial N (2+, spin 1/2) and 2.10 eV for interstitial N (+). Where a defect costs more at a greater charge, by these energies it never takes that charge with the Fermi level in the gap. Interstitial Ta (5+) has 6 N at 2.10 to 2.18 Å.", "n-type limit: −0.60 eV, counted from the conduction-band bottom into the gap, and so inside the band. Only with the Fermi level there would the Ta vacancy (5−) cost nothing. This is in the same growth.", "In that growth, with the Fermi level at the conduction-band bottom, the formation energies, in the order in which the acceptors would pin it, are 3.02 eV for the Ta vacancy (5−), 2.80 eV for interstitial N (3−), 6.38 eV for N on Ta (6−), 5.83 eV for Ta on N (5−, spin 1/2), 4.96 eV for the Ta vacancy (4−, spin 1/2), 6.42 eV for N on Ta (5−, spin 1/2), 5.63 eV for Ta on N (4−), 6.81 eV for N on Ta (4−), 3.64 eV for interstitial N (2−, spin 1/2), 5.69 eV for Ta on N (3−, spin 1/2), 6.10 eV for N on Ta (3−, spin 1/2), 5.67 eV for Ta on N (2−, spin 1), 2.98 eV for interstitial N (−), 6.24 eV for N on Ta (2−), 5.68 eV for Ta on N (−, spin 1/2) and 7.07 eV for N on Ta (−, spin 1/2). Where a defect costs more at a greater charge, by these energies it never takes that charge with the Fermi level in the gap. Around the Ta vacancy (5−), its 6 nearest N (at first 2.05 to 2.14 Å away) move about 0.15 Å outwards.", "N on Ta (2+) and N on Ta (+) are left out, since each doesn't hold that charge here, and takes electrons from the valence band or from distant atoms. The N vacancy (3−), the N vacancy (−), the N vacancy (2−), N on Ta (8−) and N on Ta (7−) are left out, since each doesn't hold that charge here, and gives electrons to the conduction band or to distant atoms. Whether a defect holds a charge was tested only in PBEsol or r²SCAN, so a state that is left out might be held with the Fermi level between r²SCAN's band edge and HSE06's. The n-type limit lies beyond r²SCAN's own band edge, so such a state could pin the Fermi level sooner. A hole or an electron in a wide orbital that is made of a band's own states is taken to move with that band's edge from r²SCAN to HSE06. The formation energies above include that change, which is 0.43 eV for the Ta vacancy (4−, spin 1/2), 0.44 eV for N on Ta (4−), 0.22 eV for Ta on N (2−, spin 1), 0.22 eV for Ta on N (−, spin 1/2) and 0.22 eV for Ta on N (3−, spin 1/2)."]}, "run_times": {"this_property": ["Our DFT code, r²SCAN single point (16 atoms, 48 k-points): 7 s on 4 vCPUs (AMD EPYC).", "Our DFT code, HSE06 single point with band energies (16 atoms, 81 k-points, bands at 10 k-points): 2.4 min on 16 vCPUs (AMD EPYC).", "Our DFT code, r²SCAN single point with band energies (16 atoms, 96 k-points, bands at 4 k-points): 10 s on 4 vCPUs (AMD EPYC).", "Our DFT code, r²SCAN DFPT Γ-point phonons, permittivity and Born charges with their ground state (16 atoms, 80 k-points, further k-points of its own for the field's response): 58 s on 16 vCPUs (Intel Xeon).", "pydefect, finite-size charge corrections, 167 runs: 1 to 4 s each on 4 vCPUs, summing to 6.4 min.", "Its runs, timed or not, include those on the perfect crystal, and any on an element, but not those behind its hull of competing phases."]}}